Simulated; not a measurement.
{"formula": "TiAu2Zn3", "space_group": "C2/m", "property": "Bader charges", "method": {"name": "r²SCAN, with Bader's analysis of the density", "program": "our DFT code", "known_error": "In our tests on over 100 crystals, our DFT code's and VASP's mean charges of an element differed by 0.01 e in the median, and by about 0.3 e at most, in perchlorates, where our DFT code's match a calculation with all the electrons."}, "notes": ["Sites are numbered by element in the order of the structure's list, and are given only where an element's atoms differ by 0.05 e or more.", "A Bader charge is not an oxidation state: in a salt it's usually smaller, and in an alloy it also counts how the atoms share the space.", "Our own script averages the atoms' charges, and gives any maximum of the density on a bond between two like atoms of a non-metal or metalloid to those atoms.", "Electrons between the atoms, as in an electride, count as an atom's unless the density has a maximum there.", "The values leave out spin–orbit coupling.", "The remaining notes are on the crystal's structure and ground state.", "r²SCAN can give a metal moments that are too large, or that the real one lacks, and can choose the wrong order."], "structure": {"cell": {"a": 13.247, "b": 4.256, "c": 8.371, "beta": 125.08}, "sites": [["Ti", "4i", 0.1096, 0, 0.0205], ["Au", "4i", 0.2083, 0, 0.7617], ["Au", "4i", 0.4317, 0, 0.7948], ["Zn", "4i", 0.0388, 0, 0.3789], ["Zn", "4i", 0.2768, 0, 0.4197], ["Zn", "4i", 0.3627, 0, 0.1657]], "relaxed_in": "r²SCAN", "starting_structure": "a calculated one from the Alexandria database"}, "values": {"mean_charges_e": {"Ti": 1.32, "Au": -1.11, "Zn": 0.3}, "charges_of_unlike_sites_e": {"Zn1": 0.32, "Zn2": 0.32, "Zn3": 0.25}, "mean_basin_volumes_Å3": {"Ti": 10.9, "Au": 22.0, "Zn": 13.9}}, "ground_state": {"method": "r²SCAN", "program": "our DFT code", "energy_above_hull_meV_per_atom": 37, "magnetic_order": "antiferromagnetic"}, "run_times": {"this_property": ["Our DFT code, r²SCAN single point with Bader charges (24 atoms, 240 k-points, spin-polarised): 85 s on 16 vCPUs (AMD EPYC)."]}}